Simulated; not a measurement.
{"formula": "C5H5NO4S", "space_group": "P2_12_12_1", "property": "Bader charges", "method": {"name": "r²SCAN+rVV10, with Bader's analysis of the density", "program": "our DFT code", "known_error": "In our tests on over 100 crystals, our DFT code's and VASP's mean charges of an element differed by 0.01 e in the median, and by about 0.3 e at most, in perchlorates, where our DFT code's match a calculation with all the electrons."}, "notes": ["Sites are numbered by element in the order of the structure's list, and are given only where an element's atoms differ by 0.05 e or more.", "A Bader charge is not an oxidation state: in a salt it's usually smaller, and in an alloy it also counts how the atoms share the space.", "Our own script averages the atoms' charges, and gives any maximum of the density on a bond between two like atoms of a non-metal or metalloid to those atoms.", "The remaining notes are on the crystal's structure and ground state.", "In a crystal of molecules, the gap in r²SCAN+rVV10 was typically 35 to 45% narrower than by G₀W₀ in our tests."], "values": {"mean_charges_e": {"C": 0.33, "H": 0.33, "O": -1.35, "N": -1.37, "S": 3.46}, "charges_of_unlike_sites_e": {"C1": 0.7, "C2": -0.13, "C3": 0.06, "C4": 0.51, "C5": 0.53, "H1": 0.55, "H2": 0.13, "H3": 0.12, "H4": 0.66, "H5": 0.19, "O1": -1.4, "O2": -1.22, "O3": -1.4, "O4": -1.4}, "mean_basin_volumes_Å3": {"C": 9.3, "H": 3.8, "O": 16.6, "N": 13.5, "S": 4.9}}, "structure": {"cell": {"a": 6.674, "b": 8.513, "c": 10.611}, "sites": [["C", "4a", 0.0003, 0.0918, 0.3869], ["C", "4a", 0.047, 0.6506, 0.2338], ["C", "4a", 0.1547, 0.5766, 0.0245], ["C", "4a", 0.1537, 0.3867, 0.5592], ["C", "4a", 0.2416, 0.6889, 0.2618], ["H", "4a", -0.0299, 0.2997, 0.7011], ["H", "4a", 0.0277, 0.3997, 0.4962], ["H", "4a", 0.1235, 0.5339, 0.9306], ["H", "4a", 0.2037, 0.014, 0.5008], ["H", "4a", 0.2127, 0.2636, 0.8522], ["O", "4a", 0.0471, 0.2405, 0.0419], ["O", "4a", 0.1873, 0.056, 0.4121], ["O", "4a", 0.2213, 0.7031, 0.7166], ["O", "4a", 0.2442, 0.0303, 0.1375], ["N", "4a", 0.1139, 0.332, 0.6755], ["S", "4a", 0.146, 0.1844, 0.1546]], "relaxed_in": "r²SCAN+rVV10", "starting_structure": "a measured one from the Crystallography Open Database"}, "ground_state": {"method": "r²SCAN+rVV10", "program": "our DFT code", "energy_above_hull_meV_per_atom": 194, "magnetic_order": "none"}, "notes_on_the_results": {"notes": ["The remaining notes are on the crystal's structure and ground state.", "Its volume ends 5% smaller than in the measured structure from which it began. The calculation leaves out thermal and zero-point expansion."]}, "run_times": {"this_property": ["Our DFT code, r²SCAN+rVV10 single point with Bader charges (64 atoms, 72 k-points): 55 s on 16 vCPUs (Intel Xeon)."]}}